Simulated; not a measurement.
{"formula": "ThReB4", "space_group": "Cmmm", "property": "relaxed structure and formation energy", "method": {"name": "r²SCAN", "program": "our DFT code", "known_error": "On alloys and other crystals with few anions or none in our tests, it missed measured formation enthalpies by 0.05 eV per atom and volumes by 1.5% on average. Its competing phases and elements may have used one too. Put on one zero, their energies agreed within 0.13 meV per atom in nine of ten, but about one magnetic run in fifty ended in another state."}, "notes": ["A learned potential took the relaxation's first steps, and DFT finished it. No distortion of lower symmetry was looked for, except any that an order of spins or orbitals brings, so the crystal may be unstable against one.", "The values with spin–orbit coupling rest on a further run, with no atom moved. All the others leave it out. In our tests on ThN and ThTe, the coupling raised the formation energy by 0.01 eV per atom in our DFT code, but by 0.06 and 0.03 in VASP.", "The hull is built from a list of measured and predicted phases of these elements, in the same method. Most of those were relaxed by a learned potential and then loosely by DFT, which in a few left the potential's cell as it was.", "In our tests the cohesive energies of 22 transition metals missed by 0.4 eV per atom on average, and a compound carries its elements' errors in proportion.", "In our tests the cohesive energies of Th to Cm missed by up to 1 eV per atom.", "The states at the Fermi level are averaged over about 0.1 eV.", "A label such as B1 counts that element's sites, in the structure's order.", "The formation energy is relative to fcc Th, hcp Re and α-rhombohedral B.", "Thorium has no stable isotope, so this crystal is radioactive."], "structure": {"cell": {"a": 7.479, "b": 9.57, "c": 3.739}, "sites": [["Th", "4i", 0, 0.1985, 0], ["Re", "4g", 0.3182, 0, 0], ["B", "4h", 0.1307, 0, 0.5], ["B", "4j", 0, 0.411, 0.5], ["B", "8q", 0.2186, 0.345, 0.5]], "relaxed_in": "r²SCAN", "before_relaxation": {"source": "a calculated one from the Materials Project", "space_group": "Cmmm", "cell": {"a": 7.488, "b": 9.596, "c": 3.748}, "sites": [["Th", "4i", 0, 0.1994, 0], ["Re", "4g", 0.3176, 0, 0], ["B", "4h", 0.1281, 0, 0.5], ["B", "4j", 0, 0.4109, 0.5], ["B", "8q", 0.2194, 0.3449, 0.5]]}}, "values": {"formation_energy_eV_per_atom": -0.582, "energy_above_hull_meV_per_atom": 0, "cohesive_energy_eV_per_atom": 6.96, "band_gap_eV": 0.0, "states_at_fermi_level_per_eV_per_atom": 0.21, "unenhanced_sommerfeld_coefficient_mJ_per_K2_per_mol_of_atoms": 0.49, "density_g_per_cm3": 11.45, "volume_Å3_per_atom": 11.15, "magnetic_order": "none", "formation_energy_with_spin_orbit_eV_per_atom": -0.574, "band_gap_with_spin_orbit_eV": 0.0, "states_at_fermi_level_with_spin_orbit_per_eV_per_atom": 0.21, "dimensions_of_bonding": 3, "is_polar": false, "nearest_neighbours_Å": {"B–B": 1.7, "Re–B": 2.34, "Th–B": 2.76}, "neighbours": {"Th": "14 B (2 at 2.76, 4 at 2.84 and 8 at 2.85 Å), 4 Re (2 at 3.04 and 2 at 3.19 Å) and 5 Th (2 at 3.74, 1 at 3.80 and 2 at 3.87 Å)", "Re": "10 B (2 at 2.34, 4 at 2.40 and 4 at 2.46 Å), 1 Re at 2.72 Å and 4 Th (2 at 3.04 and 2 at 3.19 Å)", "B1": "3 B (2 at 1.86 and 1 at 1.95 Å), 2 Re at 2.34 Å and 4 Th at 2.84 Å", "B2": "3 B (1 at 1.70 and 2 at 1.75 Å), 4 Re at 2.46 Å and 2 Th at 2.76 Å", "B3": "3 B (1 at 1.75, 1 at 1.86 and 1 at 1.88 Å), 2 Re at 2.40 Å and 4 Th at 2.85 Å"}, "lowest_mixture_of_other_formulas": [{"formula": "Th2Re3B6", "space_group": "C2/c", "share_of_atoms": 0.458, "formation_energy_eV_per_atom": -0.517, "structure_is_by_analogy": true}, {"formula": "ThB4", "space_group": "P4/mbm", "share_of_atoms": 0.417, "formation_energy_eV_per_atom": -0.652, "structure_is_from": "the Materials Project"}, {"formula": "ReB2", "space_group": "P6_3/mmc", "share_of_atoms": 0.125, "formation_energy_eV_per_atom": -0.459, "structure_is_from": "the Materials Project"}], "energy_above_that_mixture_meV_per_atom": -16}, "notes_on_the_results": {"notes": ["Another structure of this formula, one built by analogy with a form of CeReB₄, in space group Pbam, is level with the crystal, and has nearly the same volume.", "The relaxed crystal is itself among the listed phases, one from the Materials Project, and the Materials Project or the COD lists a sample in its space group.", "No lower state came from starting with parallel or opposed spins.", "Its electrons could fill whole bands, but these overlap the next by at least 0.87 eV."]}, "run_times": {"relaxation_and_ground_state": ["Our DFT code, r²SCAN single point, 8 runs (12 atoms): from 8 s (240 k-points, light settings) to 18 s (240 k-points, spin-polarised, light settings) on 4 vCPUs (AMD EPYC), summing to 93 s.", "Our DFT code, r²SCAN single point, 5 runs: from 8 s (24 atoms, 5×5×5 k-mesh, spin-polarised, light settings) to 15 s (24 atoms, 128 k-points, spin-polarised, light settings) on 16 vCPUs (AMD EPYC), summing to 53 s.", "Our DFT code, r²SCAN relaxation, 2 runs (12 atoms): 6 s (288 k-points, 7 steps) and 11 s (704 k-points, 4 steps) on 16 vCPUs (AMD EPYC).", "Our DFT code, r²SCAN single point with band energies (12 atoms, 336 k-points, bands at 272 k-points): 11 s on 16 vCPUs (AMD EPYC).", "Our DFT code, r²SCAN single point with density of states (12 atoms, 128 k-points, 1,024-point k-mesh for the density of states): 8 s on 16 vCPUs (AMD EPYC).", "Our DFT code, r²SCAN+SOC single point with density of states (12 atoms, 128 k-points, 1,024-point k-mesh for the density of states): 18 s on 16 vCPUs (AMD EPYC).", "Together these used 35 vCPU-minutes."]}}